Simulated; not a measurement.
{"formula": "CaAlTaO5", "space_group": "C2/c", "property": "point defect", "of": {"defect": "Ta vacancy"}, "method": {"name": "DD-RSH-CAM supercell at one k-point, with the atoms held where r²SCAN left them after a search in PBEsol, and corrected for its size", "program": "VASP 6.6.1, with our DFT code for the band gap and the permittivities, and pydefect 0.10.1 for the correction"}, "notes": ["Charges from +3 to −5 were calculated, in a supercell of 80 atoms whose images lie 10.3 Å apart. There, at one mean-value k-point, away from Γ, VASP relaxed 77 defect structures with PBEsol, and then, with r²SCAN, the best at each charge that the defect held. A relaxation stops, often at its first step in the second functional, once it is predicted to gain under 4 meV more in the first or 8 meV in the second, and that gain is counted. One that runs out of steps may have up to 50 meV left. The size correction (after Kumagai and Oba) uses a static permittivity of 12 to 55 by axis.", "The remaining notes are on the crystal's structure and ground state.", "In a wide-gap oxide of Ti, V, Nb, Ta, Mo or W, the gap in r²SCAN is typically 0 to 15% below the measured edge of absorption, by our tests."], "caution": "Some of these results are doubtful; see the notes after them.", "values": {"host_band_gap_eV": 7.27, "stable_charges": null, "transition_levels": [{"charges": "+3/-3", "above_valence_band_eV": null, "below_conduction_band_eV": null}, {"charges": "-3/-5", "above_valence_band_eV": 4.58, "below_conduction_band_eV": 2.69}]}, "structure": {"cell": {"a": 6.719, "b": 8.939, "c": 7.368, "beta": 114.4}, "sites": [["Ca", "4e", 0, 0.3325, 0.25], ["Al", "4e", 0, 0.6835, 0.25], ["Ta", "4a", 0, 0, 0], ["O", "4e", 0, 0.0744, 0.25], ["O", "8f", 0.1037, 0.2038, 0.6128], ["O", "8f", 0.1913, 0.4419, 0.9127]], "relaxed_in": "r²SCAN", "starting_structure": "a calculated one from the Materials Project"}, "ground_state": {"method": "r²SCAN", "program": "our DFT code", "energy_above_hull_meV_per_atom": 7, "magnetic_order": "none"}, "notes_on_the_results": {"notes": ["VASP then ran DD-RSH-CAM on ten of the defect's structures and on the perfect cell, with the atoms held. Those are the states that were stable in r²SCAN or might become so, and the hybrid hasn't tested any other charge. The valence-band top is the perfect cell's highest level, moved by r²SCAN's step from its k-point to the true top, and the gap of 7.3 eV is DD-RSH-CAM's by our DFT code. These values leave out spin–orbit coupling, which narrows the ground state's gap by 0.05 eV. DD-RSH-CAM's share of exact exchange falls from 100% at short range to 27% at long range, which is the inverse of the crystal's electronic permittivity, and is half way between at 0.3 Å. Where a band edge is made of d levels whose shell isn't full, DD-RSH-CAM's gap can be far too wide: by 1 to 3 eV in the monoxides from MnO to NiO (Liu et al., 2020, J. Phys.: Condens. Matter 32, 015502). In our tests it is 0.7 eV too wide in TiO₂, whose shell is empty, and in LiCoO₂, whose cobalt has no moment, it is 6.5 eV where HSE06 gives 4.2.", "The study in r²SCAN has these doubts. The closed shell at a charge of +1 came out unstable beside a stable open one, from whose structure it wasn't started. So a lower form or spin of it may have been missed, and its energy and levels aren't settled. The closed shell at a charge of −1 came out unstable beside a stable open one, from whose structure it wasn't started. So a lower form or spin of it may have been missed, and its energy and levels aren't settled. With the Fermi level at the conduction-band bottom, Al on Ta's site and a distant vacancy of Al together cost 3.8 eV less, so there this vacancy may turn into such a pair. By this method a hole also traps itself in the perfect crystal, by 1.01 eV, so no more than the rest of its depth binds it to the defect. The hybrid ran only on its structures, so a level beside a charge of +1 and −1 isn't settled here either.", "As the Fermi level rises through the gap, the defect's charge seems to go from +3 to −3, then −5. (+3/−3) isn't settled, and came out 3.04 eV above the valence-band top and 4.22 eV below the conduction-band bottom. It takes more than one electron at once (negative U), and there the charge +2 lies 0.18 eV higher, +1 lies 0.14 eV higher, 0 lies 0.64 eV higher, −1 lies 0.45 eV higher and −2 lies 0.80 eV higher. (−3/−5) lies 4.58 eV above the valence-band top and 2.69 eV below the conduction-band bottom. It takes more than one electron at once (negative U), and there the charge −4 lies 0.65 eV higher.", "Counting from the valence-band top, the study from r²SCAN's energies, in HSE06's gap of 5.5 eV, has (+3/0) at 1.85 eV; (0/−3) at 1.98 eV; (−3/−4) unsettled at 2.94 eV; (−4/−5) at 3.15 eV. That puts (+3/0) 3.70 eV, (0/−3) 3.56 eV and (−4/−5) 2.40 eV below HSE06's conduction-band bottom. That study's energy at a charge of −4 isn't plain r²SCAN's, whose self-interaction tends to spread a carrier. The trapped hole's energy is taken from its orbital, as calculated in the same structure without that carrier. Not all of that study's levels are settled.", "At a charge of −5, its 6 nearest O (at first 1.96 to 2.00 Å away) move by 0.1 to 0.6 Å outwards. At a charge of −3, one Ca atom nearby moves 3.3 Å, into the empty site, and then has 6 O at 2.14 to 2.36 Å, and two O have formed a bond of 1.51 Å. At a charge of +3, one O atom nearby moves 1.5 Å, and then has 2 O at 1.44 to 1.49 Å, while one other O atom moves 1.5 Å, and 6 atoms have between them formed 4 O–O bonds of 1.44 to 1.49 Å.", "At a charge of +2, DD-RSH-CAM leaves a force of 2.6 eV/Å, net of any in the perfect cell, on an atom of a localised state that misses being stable by 0.18 eV, so that state might gain up to some tenths of an eV by relaxing. With self-interaction taken out, the study in r²SCAN traps a hole 3.15 eV from the valence-band top, at a charge of −4. Methods can differ by half an eV or more on such a carrier, even on one structure.", "At a charge of −3 or above, the vacancy's holes can bond the anions around it in many ways. So further starting structures brought those anions together, or moved one towards the empty site. The most promising new structures, if any, were also relaxed in r²SCAN, and count where it finds them clearly lower. A still lower one isn't ruled out. At a charge of −5 the correction for the cell's size is 3.6 eV. It takes the charge as a point, and hasn't been tested here at so high a charge, so what rests on that state is less sure than usual.", "At a charge of −3 it has in effect become Ca on Ta's site beside a vacancy of Ca. No barrier to that change was calculated, so a plain vacancy may persist, with other levels. Only the nearest neighbours are listed, so longer bonds may be left out."], "on_the_method": {"known_error": "This sort of defect wasn't checked systematically, but donors' levels deeper than 0.1 eV were 0.4 eV from measured ones on average, and anion vacancies' 0.2 eV."}}, "run_times": {"this_property": ["Our DFT code, r²SCAN DFPT permittivity and Born charges with their ground state (16 atoms, 48 k-points, further k-points of its own for the field's response): 12 s on 16 vCPUs (AMD EPYC).", "Our DFT code, RPA@r²SCAN dielectric matrix at one q-point with its ground state (16 atoms, 3 k-points, 841 empty bands, 150 eV screening cutoff): 13 s on 16 vCPUs (AMD EPYC).", "Our DFT code, DD-RSH-CAM single point (16 atoms, 30 k-points): 47 s on 16 vCPUs (AMD EPYC).", "Our DFT code, DD-RSH-CAM's screened stand-in single point with band energies (16 atoms, 30 k-points, bands at 2 k-points): 59 s on 16 vCPUs (AMD EPYC).", "Our DFT code, r²SCAN single point (16 atoms, 48 k-points): 11 s on 4 vCPUs (Intel Xeon Platinum 8488C).", "Our DFT code, HSE06 single point with band energies (16 atoms, 30 k-points, bands at 2 k-points): 37 s on 16 vCPUs (AMD EPYC).", "Our DFT code, r²SCAN single point with band energies (16 atoms, 96 k-points, bands at 4 k-points): 16 s on 4 vCPUs (AMD EPYC).", "Our DFT code, r²SCAN DFPT Γ-point phonons, permittivity and Born charges with their ground state (16 atoms, 48 k-points, further k-points of its own for the field's response): 32 s on 16 vCPUs (AMD EPYC).", "pydefect, finite-size charge corrections, 109 runs: 2 to 7 s each on 4 vCPUs, summing to 4.9 min.", "Its runs, timed or not, include those on the perfect crystal, and the semilocal search for the defect's structures."]}}